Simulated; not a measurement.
{"material": "amorphous Si₈₁B₁₉ oxide", "nominal_atomic_percent": {"B": 6.54, "O": 65.58, "Si": 27.88}, "how_its_cells_were_made": "The learned potential PET-MAD-S 1.6 cooled 6 melts of about 99 atoms (starting temperature 4400 to 4500 K) at 120 K/ps, with its pressure corrected to DFT's, to 45% of their starting temperature, and then to 300 K in a few ps. VASP, in r²SCAN+rVV10 without spin, then relaxed each glass's atoms and volume at 0 K. Springs kept the hot anions from pairing. So fast a quench leaves more disorder than a real glass has, and the composition may really crystallise or unmix.", "caution": "Some of these results are doubtful; see the notes after them.", "cells": 6, "density": {"method": "The volume that VASP's r²SCAN+rVV10 gave after the learned potential's quench.", "known_error": "It was 4% from the measured density (root mean square) in 45 oxide glasses and dense films.", "caution": "Some of these results are doubtful; see the notes after them.", "g_per_cm3": 2.07, "notes_on_the_results": {"caution": ["In cell 5, 19% of the volume lies over 2.2 Å from any atom, where silica's cells have under 10%. Such holes can put the density, the conductivity and the dielectric constants far under a dense film's."]}}, "thermal_conductivity": {"method": "Calculated by the harmonic theory of Allen and Feldman, in r²SCAN+rVV10 without spin, by our plane-wave PAW DFT code. That relaxed each cell's atoms again at its volume, to 0.003 eV/Å, and found its force constants by perturbation theory, at 500 eV and Γ. They were interpolated to 4×4×4 wavevectors, with the long-ranged forces of the Born charges. A mode's diffusivity sums its couplings to the others by the heat flux, and we gave that sum's delta function a Gaussian's standard deviation of 1.5 to 1.7 meV, which is four spacings of the lower half of the modes. The modes have Bose–Einstein statistics, and the structure is frozen at every temperature. Anharmonicity, the long free paths of sound waves, any electrons' heat and a film's interfaces are left out.", "known_error": "It usually reads low, and it failed its check on films. For about 55 bulk oxide glasses at room temperature, it gave a median 0.8 of the measured value, and 0.65 to 1.1 for eight in ten. About a quarter of those were measured as diffusivities, which we multiplied by our own heat capacities. For 19 oxide and nitride films the median was 0.8 too, but that range was 0.5 to 1.6, and it predicted the changes between one laboratory's films no better than assuming none. In–Zn and In–Ga–Zn oxides read 0.45 to 0.75, and no oxide of Hf or Zr could be checked. Other temperatures are nearly unchecked, and the cold values can be much lower still, as Si₃N₄'s was at 100 K.", "numerical_tests": "In tests on three to fourteen oxide cells each, other k-points, a higher cutoff or HSE06 moved the value at 300 K by under 2%. Twice the atoms moved Al₂O₃'s by 2%, and SiO₂'s by −1 ± 8%. VASP's force constants, with our own sum, agreed within 3% in two cells.", "at_300_k_w_per_m_k": 0.816, "its_standard_error_over_the_cells": 0.04, "by_cell_at_300_k_w_per_m_k": {"1": 0.954, "2": 0.79, "3": 0.903, "4": 0.787, "5": 0.672, "6": 0.789}, "thermal_diffusivity_at_300_k_mm2_per_s": 0.524, "by_temperature_w_per_m_k": {"100 K": 0.404, "150 K": 0.561, "200 K": 0.672, "250 K": 0.754, "300 K": 0.816, "400 K": 0.902, "500 K": 0.958, "600 K": 0.995}}, "minimum_thermal_conductivity": {"method": "Cahill and Pohl's formula, for comparison, with the speeds of sound from Voigt's averages of VASP's r²SCAN+rVV10 elastic constants. For those a learned potential proposed how the ions follow a strain.", "known_error": "For about 75 oxides and nitrides, the value at 300 K was a median 1.0 times the measured one, and 0.7 to 1.6 for eight in ten. Such cells' Young's moduli average about a fifth under the measured ones, so the speeds are probably a tenth low.", "longitudinal_and_transverse_speeds_km_per_s": [5.49, 3.29], "at_300_k_w_per_m_k": 0.96, "at_high_temperature_w_per_m_k": 1.1}, "thermodynamics": {"method": "Our harmonic sums over the same r²SCAN+rVV10 modes of our DFT code, at constant volume.", "known_error": "They weren't checked against measurements. They leave out anharmonicity, expansion, the glass transition and the configurational entropy.", "heat_capacity_j_per_g_k": {"100 K": 0.27, "150 K": 0.419, "200 K": 0.546, "250 K": 0.656, "300 K": 0.75, "400 K": 0.897, "500 K": 1.0, "600 K": 1.07}, "vibrational_entropy_at_300_k_j_per_k_and_mole_of_atoms": 13.9, "zero_point_energy_mev_per_atom": 109.0}, "vibrations": {"method": "Our sums over the same harmonic r²SCAN+rVV10 modes and Allen–Feldman diffusivities of our DFT code, with the cells pooled. A participation ratio is 1 where all atoms share a mode's energy equally.", "known_error": "They weren't checked against measurements. In four cells of various glasses, VASP's wavenumbers agreed within about 5 cm⁻¹ (root mean square). So small a cell describes the lowest band poorly, and overstates a localised mode's participation ratio.", "columns": ["per cent of the modes", "their mean diffusivity in mm²/s", "per cent of the conductivity at 300 K", "their mean participation ratio at Γ", "per cent of the infrared intensity at Γ, by the Born charges of every cell"], "by_wavenumber_per_cm": {"0 to 100": [6.8, 0.885, 19.6, 0.49, 0.0], "100 to 200": [10.5, 0.76, 25.3, 0.48, 0.1], "200 to 300": [10.9, 0.617, 19.9, 0.46, 0.5], "300 to 400": [12.4, 0.465, 15.3, 0.48, 2.5], "400 to 500": [10.8, 0.343, 8.6, 0.45, 8.7], "500 to 600": [5.1, 0.28, 2.8, 0.39, 2.5], "600 to 700": [6.0, 0.34, 3.2, 0.29, 2.6], "700 to 800": [6.1, 0.337, 2.6, 0.3, 3.0], "800 to 900": [6.5, 0.149, 1.0, 0.22, 5.3], "900 to 1000": [4.8, 0.072, 0.3, 0.12, 9.5], "1000 to 1100": [7.0, 0.156, 0.6, 0.17, 32.5], "1100 to 1200": [7.1, 0.245, 0.7, 0.21, 15.4], "1200 to 1300": [2.0, 0.158, 0.1, 0.11, 2.4], "1300 to 1400": [2.4, 0.144, 0.1, 0.06, 9.4], "1400 to 1500": [1.4, 0.221, 0.1, 0.06, 4.9], "1500 to 1600": [0.2, 0.032, 0.0, 0.04, 0.4], "2000 to 2100": [0.1, 0.011, 0.0, 0.02, 0.2]}}, "dielectric_response": {"method": "Perturbation theory in r²SCAN+rVV10 by our DFT code, on a shifted 2×2×2 mesh, with the ions' part from the harmonic modes at Γ. One soft mode can dominate that part in a cell, so these are medians over every cell.", "known_error": "These weren't themselves checked against measurements. In 356 oxide cells both constants were a median 2% above those of a method in VASP, whose static constant erred by about 25% against measured oxides. That one was 1.6 to 1.8 times too high for five of nine films with much La or Zr, and only 0.4 to 0.6 of the four highest measured constants, those of Nb₂O₅, SrTa₂O₆, LaLuO₃ and a bismuth borate.", "electronic_dielectric_constant": 2.11, "static_dielectric_constant": 3.6, "mean_born_charges_e": {"B": 2.16, "O": -1.57, "Si": 3.19}}, "notes_on_the_results": {"caution": ["In these cells, as last relaxed in r²SCAN+rVV10 by our DFT code, boron has only two neighbours within 2 Å at 1 of 38 sites. The learned potential's fast quench often leaves such atoms, which a real glass needn't have. In r²SCAN+rVV10, cells with them typically have a harmonic mode at 1,800 to 2,100 cm⁻¹, which cells without them lack."]}, "run_times": ["r²SCAN+rVV10 relaxation, perturbation theory with a field and Allen–Feldman sums in our DFT code, 6 runs (96 to 104 atoms): 334 to 937 s each on 16 vCPUs (AMD EPYC)."]}